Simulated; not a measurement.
{"formula": "HoRh2Si2", "space_group": "I4/mmm", "property": "Bader charges", "method": {"name": "r²SCAN, with Bader's analysis of the density", "program": "our DFT code", "known_error": "In our tests on ten compounds of lanthanides with 4f in the core, our DFT code's charge on the lanthanide was 0.03 to 0.08 e higher than VASP's, and no other element's differed by more."}, "notes": ["A Bader charge is not an oxidation state: in a salt it's usually smaller, and in an alloy it also counts how the atoms share the space.", "Our own script averages the atoms' charges, and gives any maximum of the density on a bond between two like atoms of a non-metal or metalloid to those atoms.", "Electrons between the atoms, as in an electride, count as an atom's unless the density has a maximum there.", "The remaining notes are on the crystal's structure and ground state.", "Ho is calculated as trivalent, with its 4f electrons held in the core, so their moment and levels are left out. Its PAW file is pslibrary's, regenerated with an added f projector that was set by agreement with VASP."], "values": {"mean_charges_e": {"Ho": 1.69, "Rh": -1.08, "Si": 0.24}, "mean_basin_volumes_Å3": {"Ho": 15.3, "Rh": 18.6, "Si": 13.9}}, "structure": {"cell": {"a": 4.028, "c": 9.914}, "sites": [["Ho", "2a", 0, 0, 0], ["Rh", "4d", 0, 0.5, 0.25], ["Si", "4e", 0, 0, 0.3782]], "relaxed_in": "r²SCAN", "starting_structure": "a measured one from the Crystallography Open Database"}, "ground_state": {"method": "r²SCAN", "program": "our DFT code", "energy_above_hull_meV_per_atom": 0, "magnetic_order_without_4f_moments": "none"}, "run_times": {"this_property": ["Our DFT code, r²SCAN single point with Bader charges (5 atoms, 1,125 k-points): 14 s on 4 vCPUs (AMD EPYC)."]}}